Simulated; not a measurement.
{"formula": "K2OsO2Br4", "space_group": "I4/mmm", "property": "electric field gradients and quadrupole couplings", "method": {"name": "r²SCAN+rVV10", "program": "dft", "known_error": "These runs use's own PAW data, which differ from the ground state's."}, "notes": ["The gradients are for atoms at rest. Vzz is the tensor's principal value of largest size. A coupling is the size of eQVzz/h, for the isotope's tabulated quadrupole moment Q (Stone, IAEA, INDC(NDS)-0833, 2021).", "Spin–orbit coupling is left out, which can move the gradients at and beside Os. In our tests it moved some heavy elements' by next to nothing, and Bi's in Bi₂Se₃ by over half.", "We haven't compared a gradient at Os with measurement, so the known error doesn't cover it.", "The remaining notes are on the crystal's structure and ground state.", "The gap in r²SCAN+rVV10 is typically 20 to 30% too narrow, by our tests."], "values": {"sites": {"K": {"Vzz_1e21_V_per_m2": -0.21, "asymmetry": 0.0, "isotope": "39K", "quadrupole_coupling_size_MHz": 0.304, "highest_NQR_line_MHz": 0.152}, "Os": {"Vzz_1e21_V_per_m2": -76.3, "asymmetry": 0.0, "Vzz_axis": "along c (towards a neighbouring O)", "isotope": "189Os", "quadrupole_coupling_size_MHz": 1586, "highest_NQR_line_MHz": 793}, "O": {"Vzz_1e21_V_per_m2": -9.53, "asymmetry": 0.0, "isotope": "17O", "quadrupole_coupling_size_MHz": 5.9, "highest_NQR_line_MHz": 1.77}, "Br": {"Vzz_1e21_V_per_m2": 42.1, "asymmetry": 0.03, "isotope": "79Br", "quadrupole_coupling_size_MHz": 315, "highest_NQR_line_MHz": 157}}}, "structure": {"cell": {"a": 7.365, "c": 8.572}, "sites": [["K", "4d", 0, 0.5, 0.25], ["Os", "2a", 0, 0, 0], ["O", "4e", 0, 0, 0.2022], ["Br", "8h", 0.2455, 0.2455, 0]], "relaxed_in": "r²SCAN+rVV10", "starting_structure": "a calculated one, made by putting other elements into a structure from the Materials Project or the Crystallography Open Database and relaxing it with the learned potential PET-OMat"}, "ground_state": {"method": "r²SCAN+rVV10", "program": "dft", "energy_above_hull_meV_per_atom": 35, "magnetic_order": "none"}, "notes_on_the_results": {"notes": ["By Löwdin's projections in the DFT code, Os's d orbitals hold 6.06 electrons, and dxy + dx²−y² − (dxz + dyz)/2 − dz² is +1.04, with z along the axis of Vzz. These counts move charge from anions to cations, so they compare only between sites with like neighbours, and to about 0.03 electron. A positive imbalance makes Vzz more positive, but uneven p orbitals, which aren't counted, often outweigh it."]}, "run_times": {"this_property": ["r²SCAN+rVV10 single point with electric field gradients (9 atoms, 192 k-points): 16 s on 4 vCPUs (Intel Xeon).", "r²SCAN+rVV10 single point (9 atoms, 192 k-points): 11 s on 4 vCPUs (AMD EPYC).", "Together these used 1.8 vCPU-minutes."]}}